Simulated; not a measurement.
{"formula": "La3CuGeSe7", "space_group": "P6_3", "property": "relaxed structure and ground state", "method": {"name": "PBEsol", "program": "VASP 6.6.1", "in_general": "The crystal is relaxed with density functional theory in VASP, a plane-wave PAW code, using PBEsol, a GGA functional, with spin. DFT starts from a learned potential's guess (PET-MAD or PET-OMat) where that lies near the starting structure, and from the starting structure too where the guess goes far. A few collinear magnetic orders are tried wherever a moment survives, and the relaxation keeps the starting symmetry unless such an order lowers it. All this is at 0 K, for perfectly ordered crystals, without zero-point energy, spin–orbit coupling, a Hubbard U or long-range dispersion forces. VASP gives the energies, forces and stresses, and our own optimiser moves the atoms and the cell, with the stress corrected for the finite cutoff."}, "values": {"volume_Å3_per_atom": 24.8, "density_g_per_cm3": 6.17, "formation_energy_eV_per_atom": -1.414, "band_gap_eV": 1.12, "least_direct_gap_eV": 1.18, "magnetic_order": "none"}, "structure": {"cell": {"a": 10.631, "c": 6.08}, "sites": [["La", "6c", 0.1297, 0.3556, 0], ["Cu", "2a", 0, 0, 0.0232], ["Ge", "2b", "1/3", "2/3", 0.4164], ["Se", "2b", "1/3", "2/3", 0.8004], ["Se", "6c", 0.0925, 0.2536, 0.5129], ["Se", "6c", 0.098, 0.5794, 0.262]], "relaxed_in": "PBEsol", "starting_structure": "a measured one from the Crystallography Open Database", "before_relaxation": {"space_group": "P6_3", "cell": {"a": 10.725, "c": 6.133}, "sites": [["La", "6c", 0.1296, 0.3563, 0], ["Cu", "2a", 0, 0, 0.0308], ["Ge", "2b", "1/3", "2/3", 0.4151], ["Se", "2b", "1/3", "2/3", 0.794], ["Se", "6c", 0.0925, 0.2543, 0.5158], ["Se", "6c", 0.1014, 0.5807, 0.2646]]}}, "measured": ["Measured at an unlisted temperature: a = 10.725 Å and c = 6.133 Å (Journal of Alloys and Compounds 335, 5, 2002; COD 1531982). The relaxed volume is 2.6% smaller. In the measured cell, the relaxed fractional coordinates put every atom within 0.05 Å of its measured place."], "notes_on_the_results": {"notes": ["Relaxed La₃CuGeSe₇: space group P6_3, 24 atoms in the primitive cell, 24.80 Å³ per atom, 6.17 g/cm³", "Neighbours: La has 8 Se at 2.96 to 3.26 Å and 1 Cu at 3.32 Å. Cu has 3 Se at 2.36 Å, 2 Cu at 3.04 Å and 3 La at 3.32 Å [CuSe₃ trigonal plane]. Ge has 4 Se (1 at 2.33 and 3 at 2.38 Å) [GeSe₄ tetrahedron, angles 105 to 113°]. Se1 has 1 Ge at 2.33 Å and 3 La at 3.15 Å. Se2 has 1 Cu at 2.36 Å and 4 La (2 at 2.96, 1 at 3.11 and 1 at 3.26 Å). Se3 has 1 Ge at 2.38 Å and 3 La (1 at 3.02, 1 at 3.12 and 1 at 3.18 Å). The shortest La–Ge distance is 3.86 Å.", "Formation energy: −1.414 eV per atom, from double hcp La (space group P6_3/mmc), fcc Cu (space group Fm-3m), Ge (space group Fd-3m) and trigonal Se (space group P3_121).", "Magnetism: no moments survive from a start with parallel spins.", "Band gap (PBEsol): 1.12 eV, indirect, from a point near k = (0, 0, 0.1) to a point near k = (0, 0, 0.35). At their nearest, the two edges' k-points lie 0.26 Å⁻¹ apart. The least direct gap is 1.18 eV, at a point near k = (0, 0, 0.31). Here k is in the reciprocal axes of the conventional cell."]}, "run_times": {"this_calculation": ["The learned potential PET-MAD, first guess at the structure, which DFT may not use (24 atoms): 16 s on 4 vCPUs (Intel Xeon).", "VASP, PBEsol single point, 2 runs (24 atoms): 82 s (12 k-points, spin-polarised, light settings) and 5.8 min (45 k-points) on 32 vCPUs.", "The learned potential PET-OMat, finite-difference Hessian to precondition DFT's relaxation (24 atoms): 12 s on 4 vCPUs (AMD EPYC).", "VASP, PBEsol relaxation (24 atoms, 12 k-points, 5 steps): 3.7 min on 32 vCPUs (Intel Xeon).", "VASP, PBEsol single point with band energies (24 atoms, 36 k-points, bands at 56 k-points): 8.4 min on 32 vCPUs (Intel Xeon).", "Together these used 10 vCPU-hours."]}}